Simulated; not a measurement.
{"series": "Exchange of hydroxide, oxide or water for HF, to give M(VI) with 1 × fluoride, at a net charge of −1", "what_changes": "the element M", "about": "These values are gathered from the members' own records, and the series may have further members that aren't given here. A pair of members is compared in the methods that have both. The methods disagree on it if two put it in opposite orders, each by more than any stated margin, and it's otherwise too close to tell if one is within that margin. Signs are counted likewise. A percentage is null where the mean size is within the margin. Agreement between methods doesn't show that they're right.", "quantities": [{"quantity": "log₁₀ K of exchange, with 12 outer waters", "methods_and_checks": ["Single points in def2-TZVPD and SMD water, with any CCSD(T) in a local approximation (DLPNO) and near its basis limit, on B3LYP-D4's structures and vibrations of the lowest forms that a learned potential proposed, at 25 °C. Any CCSD(T) has ωB97M-V's outer waters. All methods share their arrangements, which scatter by about 6 kJ/mol a solute, so small differences between members may be chance. We found too few measured constants of this sort to check it. As a rough guide, this is the check of our binding constants. Against 553 binding constants that were measured, or follow from measured constants, ωB97M-V's values with 12 outer waters were 2.5 powers of ten off on average (50% of their mean size), with a mean error of +1.8.", {"for": ["Cr", "W"], "about": "The local approximation can err more for a metal's oxo ions than for other species. On seven such reactions it was within 0.04 eV of canonical CCSD(T) for four, and off by 1.0, 2.2 and 2.3 powers of ten for the rest, the last being for HMnO₄'s pKa with no outer waters, which it puts at −2.0 against the canonical −4.3 (about 50% off)."}], "members": [{"member": "Cr", "note": "[CrO₃(OH)]⁻ + HF ⇌ [CrO₃F]⁻ + H₂O. Its record lists a doubt.", "ωB97M-V": 1.0, "PBE0-D3(BJ)": -0.5, "r²SCAN-D4": -1.3, "CCSD(T)": 0.9}, {"member": "Mo", "note": "[MoO₃(OH)]⁻ + HF + H₂O ⇌ [MoO₃F(H₂O)₂]⁻.", "ωB97M-V": 1.7, "PBE0-D3(BJ)": -3.3, "r²SCAN-D4": -0.5}, {"member": "Te", "note": "[TeO(OH)₅]⁻ + HF ⇌ [TeOF(OH)₄]⁻ + H₂O.", "ωB97M-V": 1.7, "PBE0-D3(BJ)": 2.0, "r²SCAN-D4": 0.7, "CCSD(T)": 1.3}, {"member": "W", "note": "[WO₃(OH)]⁻ + HF + H₂O ⇌ [WO₂F(OH)₂(H₂O)]⁻.", "ωB97M-V": 6.8, "PBE0-D3(BJ)": 2.2, "r²SCAN-D4": 5.8, "CCSD(T)": 4.1}], "agreement": {"margin": 0.5, "all methods": {"on_each_member's_sign": {"agree": 2, "disagree": 2}, "on_each_pair's_order": {"agree": 2, "disagree": 1, "too_close_to_tell": 3}}, "PBE0-D3(BJ) against ωB97M-V": {"on_each_member's_sign": {"agree": 2, "disagree": 1, "too_close_to_tell": 1}, "on_each_pair's_order": {"agree": 3, "disagree": 1, "too_close_to_tell": 2}, "mean_difference": -2.7, "mean_absolute_difference_as_percent_of_the_mean_size": 101.8, "mean_absolute_difference_in_changes_between_members_as_percent_of_their_mean_size": 109.2}, "r²SCAN-D4 against ωB97M-V": {"on_each_member's_sign": {"agree": 2, "disagree": 1, "too_close_to_tell": 1}, "on_each_pair's_order": {"agree": 5, "disagree": 0, "too_close_to_tell": 1}, "mean_difference": -1.62, "mean_absolute_difference_as_percent_of_the_mean_size": 58.0, "mean_absolute_difference_in_changes_between_members_as_percent_of_their_mean_size": 29.3}, "CCSD(T) against ωB97M-V": {"on_each_member's_sign": {"agree": 3, "disagree": 0}, "on_each_pair's_order": {"agree": 2, "disagree": 0, "too_close_to_tell": 1}, "mean_difference": -1.07, "mean_absolute_difference_as_percent_of_the_mean_size": 33.7, "mean_absolute_difference_in_changes_between_members_as_percent_of_their_mean_size": 44.8}}}, {"quantity": "log₁₀ K of exchange, with no outer waters", "methods_and_checks": ["Single points in def2-TZVPD and SMD water, with any CCSD(T) in a local approximation (DLPNO) and near its basis limit, on B3LYP-D4's structures and vibrations of the lowest forms that a learned potential proposed, at 25 °C. Each species' form was chosen by ωB97M-V, allowing for outer waters, and so needn't be its lowest without them, or in another method. We found too few measured constants of this sort to check it. As a rough guide, this is the check of our binding constants. Against 553 binding constants that were measured, or follow from measured constants, ωB97M-V's values with no outer waters were 9.3 powers of ten off on average (185% of their mean size), with a mean error of +9.3.", {"for": ["Cr", "Mo", "W"], "about": "The local approximation can err more for a metal's oxo ions than for other species. On seven such reactions it was within 0.04 eV of canonical CCSD(T) for four, and off by 1.0, 2.2 and 2.3 powers of ten for the rest, the last being for HMnO₄'s pKa with no outer waters, which it puts at −2.0 against the canonical −4.3 (about 50% off)."}], "members": [{"member": "Cr", "note": "[CrO₃(OH)]⁻ + HF ⇌ [CrO₃F]⁻ + H₂O. Its record lists a doubt.", "ωB97M-V": 5.5, "PBE0-D3(BJ)": 5.1, "r²SCAN-D4": 5.6, "LC-ωPBE-D3(BJ)": 6.0, "CCSD(T)": 5.4}, {"member": "Mo", "note": "[MoO₃(OH)]⁻ + HF ⇌ [MoO₃F(H₂O)]⁻.", "ωB97M-V": 3.0, "PBE0-D3(BJ)": 2.2, "r²SCAN-D4": 4.0, "LC-ωPBE-D3(BJ)": 2.7, "CCSD(T)": 2.4}, {"member": "Te", "note": "[TeO(OH)₅]⁻ + HF ⇌ [TeOF(OH)₄]⁻ + H₂O.", "ωB97M-V": 7.3, "PBE0-D3(BJ)": 7.0, "r²SCAN-D4": 7.8, "LC-ωPBE-D3(BJ)": 7.5, "CCSD(T)": 6.9}, {"member": "W", "note": "[WO₃(OH)]⁻ + HF + H₂O ⇌ [WO₂F(OH)₂(H₂O)]⁻.", "ωB97M-V": 5.6, "PBE0-D3(BJ)": 3.5, "r²SCAN-D4": 6.5, "LC-ωPBE-D3(BJ)": 5.2, "CCSD(T)": 3.0}], "agreement": {"margin": 0.5, "all methods": {"on_each_member's_sign": {"agree": 4, "disagree": 0}, "on_each_pair's_order": {"agree": 5, "disagree": 1}}, "PBE0-D3(BJ) against ωB97M-V": {"on_each_member's_sign": {"agree": 4, "disagree": 0}, "on_each_pair's_order": {"agree": 5, "disagree": 0, "too_close_to_tell": 1}, "mean_difference": -0.9, "mean_absolute_difference_as_percent_of_the_mean_size": 16.8, "mean_absolute_difference_in_changes_between_members_as_percent_of_their_mean_size": 44.6}, "r²SCAN-D4 against ωB97M-V": {"on_each_member's_sign": {"agree": 4, "disagree": 0}, "on_each_pair's_order": {"agree": 5, "disagree": 0, "too_close_to_tell": 1}, "mean_difference": 0.625, "mean_absolute_difference_as_percent_of_the_mean_size": 11.7, "mean_absolute_difference_in_changes_between_members_as_percent_of_their_mean_size": 23.8}, "LC-ωPBE-D3(BJ) against ωB97M-V": {"on_each_member's_sign": {"agree": 4, "disagree": 0}, "on_each_pair's_order": {"agree": 5, "disagree": 0, "too_close_to_tell": 1}, "mean_difference": 0.0, "mean_absolute_difference_as_percent_of_the_mean_size": 6.5, "mean_absolute_difference_in_changes_between_members_as_percent_of_their_mean_size": 24.6}, "CCSD(T) against ωB97M-V": {"on_each_member's_sign": {"agree": 4, "disagree": 0}, "on_each_pair's_order": {"agree": 5, "disagree": 0, "too_close_to_tell": 1}, "mean_difference": -0.925, "mean_absolute_difference_as_percent_of_the_mean_size": 17.3, "mean_absolute_difference_in_changes_between_members_as_percent_of_their_mean_size": 59.2}}}, {"quantity": "the product's shortest bond from the centre to that ligand, in Å", "methods_and_checks": ["B3LYP-D4 in C-PCM water, with no outer waters. Each species' form was chosen by ωB97M-V, allowing for outer waters, and so needn't be its lowest without them, or in another method."], "members": [{"member": "Cr", "note": "In [CrO₃F]⁻.", "B3LYP-D4": 1.778}, {"member": "Mo", "note": "In [MoO₃F(H₂O)]⁻.", "B3LYP-D4": 1.927}, {"member": "Te", "note": "In [TeOF(OH)₄]⁻.", "B3LYP-D4": 2.004}, {"member": "W", "note": "In [WO₂F(OH)₂(H₂O)]⁻.", "B3LYP-D4": 2.038}]}]}